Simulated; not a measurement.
{"fragment": "IrCl(CO)", "formula": "IrCOCl", "face": "Ir(111)", "about": "Part of a network of reactions for the thermal atomic layer deposition of Ir on itself. The slab was cut from the crystal at rev-vdW-DF2's lattice (a = 3.859 Å), and is 11.1 Å thick, with its lowest 67% of atoms held. In rev-vdW-DF2's tests of this slab with Cl, CO and an adatom, a finer k-mesh than the energies' moved an energy of adsorption by up to 0.02 eV (1.0%), a wider cell (where the site was the same) by 0.05 eV (2.3%), and more held layers by 0.06 eV (2.9%), where the percentages are of those energies' mean size.", "method": "Plane-wave PAW DFT. rev-vdW-DF2 made the structures and vibrations, from starts that learned potentials proposed, and r²SCAN+rVV10, optB88-vdW and RPBE are single points on those structures. optB88-vdW is close kin to rev-vdW-DF2, so their agreement shows little, and RPBE has no dispersion, so it binds large fragments too weakly. A star marks what is adsorbed. Each fragment is alone in its cell on a clean face, where a film that grows is crowded and rough. Energies are electronic, with no zero-point energy unless they say so. The slab is Ir96, with its lowest 64 atoms held, in a cell of 1.03 nm² by 27.5 Å, with a dipole correction. Its k-mesh is 2×2 shifted for structures and 3×3 shifted for energies, which are extrapolated from a Gaussian smearing of 0.2 eV. Each energy had a search for lower electronic states. rev-vdW-DF2's also tested for a magnet, and the other methods have spin only where it found one. Free molecules and solids were relaxed in rev-vdW-DF2 too, in cells and meshes of their own, and each method has one cutoff for them and the slab. Atoms count as bonded within 1.22 times the sum of their covalent radii plus 0.1 Å, and hollows of different stacking aren't told apart. Wavenumbers are with the slab held still, so by the reduced mass the stretch of a bond to one of its atoms is too low, by up to about half where that atom is much the lighter.", "search": "The learned potential PET-MAD relaxed 112 starts, which were made by docking it at random sites. It then tried 64 changes to the lowest. Another learned potential relaxed 144 more starts. DFT relaxed 5 of the proposed structures.", "known_errors": ["Against 9 binding energies of H, O and small molecules on Ru, Rh and Ir, derived from measurements, the mean absolute error was 0.33 eV (29% of the mean size) in rev-vdW-DF2, 0.49 (43%) in r²SCAN+rVV10, 0.33 (29%) in optB88-vdW and 0.29 (25%) in RPBE. In rev-vdW-DF2, all of them were too strong. RPBE's error is mostly that of NH₃ and two alkanes, which it binds too weakly or not at all. In rev-vdW-DF2, 7 differences between them of over 0.2 eV (0.61 on average) were 25% off, and 100% had the right sign. So rev-vdW-DF2 missed our pass mark (0.2 eV and 25%, with differences under 50% off and 85% right in sign). Trends between faces are barely tested. No measured case had a halogen, a precursor or a large ligand, or was on Mo or a compound.", "In all 26 whole reactions that were checked against tabulated enthalpies (of metal halides, carbonyls and RuO₄), all four methods put the way from the gaseous precursor to the film too far uphill, by a mean 1.6 to 1.9 eV a molecule (47% to 57% of the mean size). Their spread doesn't show this error, and how it's shared among the steps is unknown.", "A random 75 early fragments were searched again, about three times as hard and from another seed. In rev-vdW-DF2 that found a state over 0.1 eV lower (3% of a mean formation energy) in 6 of them, by at most 0.8 eV. The larger ones among them had had about 50 to 65 starts on PET-MAD, where later ones have 112."], "formation_energy_eV": {"reaction": "Ir(solid) + CH4(g) + H2O(g) + HCl(g) → IrCl(CO)* + 3.5 H2(g)", "rev-vdW-DF2": 0.87, "r²SCAN+rVV10": 0.87, "optB88-vdW": 0.71, "RPBE": 1.6, "range": "0.89 eV, 88% of their mean size (0.16 eV without RPBE)", "signs": "agree"}, "in_rev-vdW-DF2": {"bonded": "Ir to 3 Ir; C to 1 Ir; Cl to 1 Ir", "bonds_to_the_slab_Å": {"Ir1–Ir(s)": [2.5, 2.5, 2.72], "C2–Ir(s)": [2.02], "Cl4–Ir(s)": [2.59]}, "own_bonds_Å": {"Ir1–C2": 2.0, "C2–O3": 1.18, "Ir1–Cl4": 2.3}, "bader_charge_e": -0.34, "bader_charges_e": {"Ir1": 0.3, "C2": 0.79, "O3": -1.06, "Cl4": -0.36}, "work_function_eV": {"clean": 5.75, "with_it": 5.72}, "d_band_centre_of_the_bonded_atoms_when_clean_eV": -2.13, "largest_move_of_a_slab_atom_Å": 0.23, "wavenumbers_cm-1": "49 79 80 113 115 155 213 309 419 452 454 1801", "poses_and_their_eV_above_it_on_the_structures_mesh": [["Ir to 3 Ir; C to 1 Ir; Cl to 1 Ir", 0.0], ["Ir to 3 Ir; C to 1 Ir", 0.01], ["Ir to 3 Ir; C to 1 Ir", 0.02], ["Ir to 4 Ir; Cl to 1 Ir", 0.28], ["Ir to 3 Ir; Cl to 1 Ir", 0.33]], "structure_Å": "Ir1 0.00 0.00 2.00; C2 -1.72 -0.99 2.24; O3 -2.33 -1.35 3.19; Cl4 1.92 1.12 2.61; Ir(s) -1.79 -1.02 0.23; Ir(s) 1.02 -1.11 0.01; Ir(s) -0.47 1.44 0.01; Ir(s) 2.33 1.35 0.07"}, "run_times": ["a search for a fragment's poses with the learned potential PET-MAD (100 atoms): 558 s on 16 vCPUs (AMD EPYC).", "relaxations with a learned potential, and not DFT (100 atoms): 17 s on one shared H100.", "rev-vdW-DF2 relaxation of a slab, 6 runs (96 to 100 atoms): 58 to 320 s each on 16 vCPUs (AMD EPYC).", "rev-vdW-DF2 single point on a slab, with a search for lower electronic states, 4 runs (96 to 100 atoms): 30 to 559 s each on 16 vCPUs (AMD EPYC).", "r²SCAN+rVV10 single point on a slab, with a search for lower electronic states, 2 runs (96 to 100 atoms): 206 to 354 s each on 16 vCPUs (AMD EPYC).", "optB88-vdW single point on a slab, with a search for lower electronic states, 2 runs (96 to 100 atoms): 52 to 99 s each on 16 vCPUs (AMD EPYC).", "RPBE single point on a slab, with a search for lower electronic states, 2 runs (96 to 100 atoms): 39 to 66 s each on 16 vCPUs (AMD EPYC).", "rev-vdW-DF2 force constants of an adsorbate by finite differences in the DFT code (100 atoms): 654 s on 16 vCPUs (AMD EPYC)."]}